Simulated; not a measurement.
{"formula": "ScMn6Fe6", "space_group": "Immm", "property": "electric field gradients and quadrupole couplings", "method": {"name": "r²SCAN", "program": "dft", "known_error": "In our tests on 74 crystals, none a known magnet or with a U, 83 quadrupole couplings lay typically 10% from the measured ones, but small ones can be far off, and in four salts with nearly degenerate d orbitals Fe's Mössbauer splittings were mostly 1.6 to 3 times too large."}, "notes": ["The gradients are for atoms at rest. Vzz is the tensor's principal value of largest size. A coupling is the size of eQVzz/h, for the isotope's tabulated quadrupole moment Q (Stone, IAEA, INDC(NDS)-0833, 2021). A site's number counts its element's sites in the structure's order.", "The remaining notes are on the crystal's structure and ground state.", "r²SCAN puts the magnetic metals Cr, Fe and Co too low in energy beside many of their compounds, so one that has been made can seem unstable, most of all where that element is among its competing phases.", "r²SCAN can give a metal moments that are too large, or that the real one lacks, and can choose the wrong order.", "r²SCAN's large moments on Mn made several metals' volumes over 5% too large in our tests."], "caution": "Some of these results are doubtful; see the notes after them.", "structure": {"cell": {"a": 4.75, "b": 8.459, "c": 8.668}, "sites": [["Sc", "2a", 0, 0, 0], ["Mn", "4g", 0, 0.3517, 0], ["Mn", "4h", 0, 0.2973, 0.5], ["Mn", "4i", 0, 0, 0.3582], ["Fe", "4j", 0.5, 0, 0.2283], ["Fe", "8k", 0.25, 0.25, 0.25]], "relaxed_in": "r²SCAN", "starting_structure": "a calculated one from the Alexandria database"}, "values": {"sites": {"Sc": {"Vzz_1e21_V_per_m2": 0.55, "asymmetry": 0.91, "Vzz_axis": "at 81° to its shortest bond (to Mn)", "isotope": "45Sc", "quadrupole_coupling_size_MHz": 2.91, "highest_NQR_line_MHz": 0.569}, "Mn1": {"Vzz_1e21_V_per_m2": -5.03, "asymmetry": 0.32, "isotope": "55Mn", "quadrupole_coupling_size_MHz": 40.1, "highest_NQR_line_MHz": 11.8}, "Mn2": {"Vzz_1e21_V_per_m2": -5.12, "asymmetry": 0.0, "isotope": "55Mn", "quadrupole_coupling_size_MHz": 40.9, "highest_NQR_line_MHz": 12.3}, "Mn3": {"Vzz_1e21_V_per_m2": 3.71, "asymmetry": 0.65, "isotope": "55Mn", "quadrupole_coupling_size_MHz": 29.6, "highest_NQR_line_MHz": 8.3}, "Fe1": {"Vzz_1e21_V_per_m2": -8.96, "asymmetry": 0.16}, "Fe2": {"Vzz_1e21_V_per_m2": -7.65, "asymmetry": 0.22}}}, "ground_state": {"method": "r²SCAN", "program": "dft", "energy_above_hull_meV_per_atom": 85, "magnetic_order": "antiferromagnetic", "kind_of_order_is_decided_in_this_method": false}, "notes_on_the_results": {"notes": ["At Mn1, Mn2, Mn3, Fe1 and Fe2, a coarser mesh of k-points may change the gradient by up to a quarter, or by 0.04 × 10²¹ V/m² where it is small.", "The gradients are those of the magnetic state, whose order, uneven filling of the orbitals or slight distortion can give a site a gradient or an asymmetry that the structure's symmetry forbids. Where it makes a site's atoms differ, the largest is given. Vzz runs from −7.65 to −7.02 at Fe2. An NQR line leaves out the hyperfine field of that order, which would split it.", "Where the asymmetry is near 1, Vzz's sign and axis say little.", "The remaining notes are on the crystal's structure and ground state.", "The magnetic order is undecided, since the lowest states are too close to rank with confidence.", "A non-collinear magnetic order, of which none was calculated, is likely to be lower.", "In its magnetic order, a distortion shifts atoms by up to 0.03 Å, which is averaged out in the structure that is given."]}, "run_times": {"this_property": ["r²SCAN single point with electric field gradients, 2 runs (26 atoms, spin-polarised): 45 s (168 k-points) and 77 s (288 k-points) on 16 vCPUs (AMD EPYC)."]}}